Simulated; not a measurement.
{"formula": "ZnO", "space_group": "R3m", "property": "Bader charges", "method": {"name": "r²SCAN, with Bader's analysis of the density", "program": "our DFT code", "known_error": "In our tests on over 100 crystals, our DFT code's and VASP's mean charges of an element differed by 0.01 e in the median, and by about 0.3 e at most, in perchlorates, where our DFT code's match a calculation with all the electrons."}, "notes": ["A Bader charge is not an oxidation state: in a salt it's usually smaller, and in an alloy it also counts how the atoms share the space.", "Our own script averages the atoms' charges, and gives any maximum of the density on a bond between two like atoms of a non-metal or metalloid to those atoms.", "The remaining notes are on the crystal's structure and ground state.", "The gap of an oxide of Zn, Cd, In or tetravalent Sn in r²SCAN is often half the real one."], "values": {"mean_charges_e": {"Zn": 1.28, "O": -1.28}, "mean_basin_volumes_Å3": {"Zn": 10.5, "O": 13.1}}, "structure": {"cell": {"a": 3.226, "c": 31.421}, "sites": [["Zn", "3a", 0, 0, 0], ["Zn", "3a", 0, 0, 0.1666], ["Zn", "3a", 0, 0, 0.4167], ["Zn", "3a", 0, 0, 0.5832], ["O", "3a", 0, 0, 0.0629], ["O", "3a", 0, 0, 0.2294], ["O", "3a", 0, 0, 0.4795], ["O", "3a", 0, 0, 0.6461]], "relaxed_in": "r²SCAN", "starting_structure": "a calculated one from the Open Quantum Materials Database"}, "ground_state": {"method": "r²SCAN", "program": "our DFT code", "energy_above_hull_meV_per_atom": 0, "magnetic_order": "none"}, "run_times": {"this_property": ["Our DFT code, r²SCAN single point with Bader charges (8 atoms, 432 k-points): 12 s on 4 vCPUs (AMD EPYC)."]}}